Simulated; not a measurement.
{"formula": "Zr2Fe3Co", "space_group": "P6_3/mmc", "property": "plasma frequency and Fermi velocity", "method": {"name": "r²SCAN", "program": "The DFT code and BoltzTraP2 26.3.1", "known_error": "In our tests on 28 metals, its plasma frequencies missed the measured ones by 13% in the median and were mostly too high, most of all in the magnets Fe and FeSn, at 1.7 and 2.6 times the measured."}, "notes": ["BoltzTraP2 interpolated the bands from 630 irreducible k-points. The sums over the Fermi surface are at 300 K, without spin–orbit coupling. The plasma frequency is Drude's, unscreened. All electrons are taken to have one mean free path λ, which isn't calculated. Correlations that make electrons heavier are left out.", "These are the figures of the magnetic order that is given, and can change much with that order.", "The remaining notes are on the crystal's structure and ground state.", "r²SCAN puts the magnetic metals Cr, Fe and Co too low in energy beside many of their compounds, so one that has been made can seem unstable, most of all where that element is among its competing phases.", "r²SCAN can give a metal moments that are too large, or that the real one lacks, and can choose the wrong order."], "structure": {"cell": {"a": 5.028, "c": 8.134}, "sites": [["Zr", "4f", "1/3", "2/3", 0.0595], ["Fe", "6h", 0.8333, 0.6666, 0.25], ["Co", "2a", 0, 0, 0]], "relaxed_in": "r²SCAN", "starting_structure": "a calculated one from the Alexandria database"}, "values": {"plasma_frequency_eV": 3.04, "rms_fermi_velocity_1e5_m_per_s": 2.76, "resistivity_times_mean_free_path_1e-16_ohm_m2": 16.0, "lowest_plasma_frequency_eV": 2.81, "highest_plasma_frequency_eV": 3.46, "resistivity_times_mean_free_path_along_best_axis_1e-16_ohm_m2": 12.4, "resistivity_times_mean_free_path_along_worst_axis_1e-16_ohm_m2": 18.7, "spin_polarisation_of_current_percent": 28}, "ground_state": {"method": "r²SCAN", "program": "dft", "energy_above_hull_meV_per_atom": 17, "magnetic_order": "ferrimagnetic"}, "notes_on_the_results": {"notes": ["The plasma frequency is 2.81 eV in the ab plane and 3.46 along c, with a root mean square of 3.04.", "The resistivity times λ is 18.7 × 10⁻¹⁶ Ω m² in the ab plane and 12.4 along c, with a harmonic mean of 16.0.", "The mean plasma frequency is 2.43 eV for the majority spin and 1.83 eV for the minority spin, which add in squares. In these sums the two spins have 0.33 and 0.36 states per eV and atom, with root-mean-square velocities of 3.18 and 2.30 × 10⁵ m/s. With one relaxation time, the current's spin polarisation is 28%, in favour of the majority spin."]}, "run_times": {"this_property": ["r²SCAN single point with band energies, 8 runs (12 atoms, 600 k-points, spin-polarised): from 17 s (bands at 105 k-points) to 74 s (bands at 315 k-points) on 16 vCPUs, summing to 6.0 min.", "BoltzTraP2, band interpolation and Boltzmann transport, 4 runs (12 atoms, 19 bands): from 6 s (105 irreducible k-points) to 10 s (630 irreducible k-points) on 4 vCPUs (AMD EPYC), summing to 29 s.", "Together these used 98 vCPU-minutes."]}}